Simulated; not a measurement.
{"formula": "Y6SiP2S3", "space_group": "C2/m", "property": "relaxed structure and formation energy", "method": {"name": "r²SCAN", "program": "dft", "known_error": "On compounds other than oxides and halides in our tests, it missed measured formation enthalpies by 0.06 eV per atom and volumes by 1.6% on average. Its competing phases and elements may have used any of our builds. Put on one zero, their energies agreed within 0.13 meV per atom in nine of ten, but about one magnetic run in fifty ended in another state."}, "notes": ["A learned potential took the relaxation's first steps, and DFT finished it. No distortion of lower symmetry was looked for, except any that an order of spins or orbitals brings, so the crystal may be unstable against one.", "The hull is built from a list of measured and predicted phases of these elements, in the same method. Most of those were relaxed by a learned potential and then loosely by DFT, which in a few left the potential's cell as it was.", "In our tests the cohesive energies of 22 transition metals missed by 0.4 eV per atom on average, and a compound carries its elements' errors in proportion.", "The states at the Fermi level are averaged over about 0.1 eV.", "A label such as Y1 counts that element's sites, in the structure's order.", "Our list of phases has no other structure of this formula, so none was compared."], "structure": {"cell": {"a": 17.414, "b": 3.991, "c": 7.991, "beta": 103.23}, "sites": [["Y", "4i", 0.165, 0, 0.0877], ["Y", "4i", 0.1689, 0, 0.5785], ["Y", "4i", 0.4986, 0, 0.7527], ["Si", "2a", 0, 0, 0], ["P", "4i", 0.3326, 0, 0.6651], ["S", "2c", 0, 0, 0.5], ["S", "4i", 0.3323, 0, 0.1679]], "relaxed_in": "r²SCAN", "before_relaxation": {"source": "a calculated one from the Alexandria database", "space_group": "C2/m", "cell": {"a": 17.432, "b": 3.998, "c": 7.992, "beta": 103.3}, "sites": [["Y", "4i", 0.1652, 0, 0.0877], ["Y", "4i", 0.1689, 0, 0.5784], ["Y", "4i", 0.4987, 0, 0.7522], ["Si", "2a", 0, 0, 0], ["P", "4i", 0.3327, 0, 0.6653], ["S", "2c", 0, 0, 0.5], ["S", "4i", 0.3324, 0, 0.1679]]}}, "values": {"formation_energy_eV_per_atom": -1.968, "energy_above_hull_meV_per_atom": 12, "cohesive_energy_eV_per_atom": 5.72, "band_gap_eV": 0.0, "states_at_fermi_level_per_eV_per_atom": 0.25, "unenhanced_sommerfeld_coefficient_mJ_per_K2_per_mol_of_atoms": 0.59, "density_g_per_cm3": 4.42, "volume_Å3_per_atom": 22.52, "magnetic_order": "none", "dimensions_of_bonding": 3, "is_polar": false, "nearest_neighbours_Å": {"Y–P": 2.78, "Y–Si": 2.8, "Y–S": 2.84}, "neighbours": {"Y1": "1 Si at 2.80 Å, 2 P at 2.80 Å and 3 S (1 at 2.84 and 2 at 2.86 Å)", "Y2": "3 P at 2.78 Å and 3 S (2 at 2.85 and 1 at 2.86 Å) [YP₃S₃ octahedron]", "Y3": "2 Si at 2.80 Å, 1 P at 2.81 Å and 3 S (2 at 2.84 and 1 at 2.87 Å)", "Si": "6 Y at 2.80 Å [octahedron]", "P": "6 Y (3 at 2.78, 2 at 2.80 and 1 at 2.81 Å)", "S1 and S2": "6 Y at 2.84 to 2.87 Å"}, "shortest_distances_of_other_pairs_Å": {"Y–Y": 3.89, "Si–Si": 3.99}, "lowest_mixture_of_other_formulas": [{"formula": "Y3P2S", "space_group": "Immm", "share_of_atoms": 0.5, "formation_energy_eV_per_atom": -2.08, "structure_is_from": "OQMD"}, {"formula": "Y3SiS2", "space_group": "Immm", "share_of_atoms": 0.5, "formation_energy_eV_per_atom": -1.88, "structure_is_from": "the Materials Project"}], "energy_above_that_mixture_meV_per_atom": 12}, "notes_on_the_results": {"notes": ["Through its 2 P and 3 S, Y1 shares edges with 8 Y, and corners with 9 Y (Y–P/S–Y 89 to 180°). Through its 3 P and 3 S, Y2 shares edges with 12 Y, and corners with 6 Y (Y–P/S–Y 179 to 180°). Through its 1 P and 3 S, Y3 shares edges with 5 Y, and corners with 10 Y (Y–P/S–Y 89 to 180°). That count leaves out Si.", "The formation energy is relative to hcp Y (ferromagnetic in r²SCAN, unlike the real metal; the moments lower that metal by about 40 meV per Y atom), diamond Si, black P (measured enthalpies usually start from red P or else from white P, which lies higher) and orthorhombic S₈.", "No lower state came from starting with parallel spins."]}, "run_times": {"relaxation_and_ground_state": ["The learned potential PET-MAD, first guess at the structure, which DFT may not use (12 atoms): 8 s on 4 vCPUs (AMD EPYC).", "r²SCAN single point, 2 runs (12 atoms): 9 s (36 k-points, spin-polarised) and 11 s (135 k-points, light settings) on 4 vCPUs (AMD EPYC).", "r²SCAN single point, 3 runs (12 atoms): from 8 s (135 k-points, spin-polarised, light settings) to 11 s (405 k-points) on 16 vCPUs (AMD EPYC), summing to 27 s.", "r²SCAN relaxation, 2 runs (12 atoms, 4 steps): 12 s (160 k-points) and 19 s (405 k-points) on 16 vCPUs (AMD EPYC).", "r²SCAN single point with band energies (12 atoms, 200 k-points, bands at 282 k-points): 17 s on 16 vCPUs (AMD EPYC).", "Together these used 22 vCPU-minutes."]}}